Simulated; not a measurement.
{"formula": "Sc3SiN", "space_group": "P4/mbm", "property": "relaxed structure and formation energy", "method": {"name": "r²SCAN", "program": "dft", "known_error": "On compounds other than oxides and halides in our tests, it missed measured formation enthalpies by 0.06 eV per atom and volumes by 1.6% on average. Its competing phases and elements may have used one too. Put on one zero, their energies agreed within 0.13 meV per atom in nine of ten, but about one magnetic run in fifty ended in another state."}, "notes": ["A learned potential took the relaxation's first steps, and DFT finished it. No distortion of lower symmetry was looked for, except any that an order of spins or orbitals brings, so the crystal may be unstable against one.", "The hull is built from a list of measured and predicted phases of these elements, in the same method. Most of those were relaxed by a learned potential and then loosely by DFT, which in a few left the potential's cell as it was.", "In our tests the cohesive energies of 22 transition metals missed by 0.4 eV per atom on average, and a compound carries its elements' errors in proportion.", "The states at the Fermi level are averaged over about 0.1 eV.", "A label such as Sc1 counts that element's sites, in the structure's order.", "The formation energy is relative to hcp Sc (ferromagnetic in r²SCAN, unlike the real metal; the moments lower it by about 40 meV per atom), diamond Si and N₂ molecules.", "Our list of phases has no other structure of this formula, so none was compared."], "caution": "Some of these results are doubtful; see the notes after them.", "structure": {"cell": {"a": 6.074, "c": 4.424}, "sites": [["Sc", "2a", 0, 0, 0], ["Sc", "4h", 0.2018, 0.7018, 0.5], ["Si", "2d", 0, 0.5, 0], ["N", "2b", 0, 0, 0.5]], "relaxed_in": "r²SCAN", "before_relaxation": {"source": "a calculated one, made by putting other elements into a structure from the Materials Project or the Crystallography Open Database and relaxing it with the learned potential PET-OMat", "space_group": "P4/mbm", "cell": {"a": 6.102, "c": 4.412}, "sites": [["Sc", "2a", 0, 0, 0], ["Sc", "4h", 0.2083, 0.7083, 0.5], ["Si", "2d", 0, 0.5, 0], ["N", "2b", 0, 0, 0.5]]}}, "values": {"formation_energy_eV_per_atom": -1.247, "energy_above_hull_meV_per_atom": 66, "cohesive_energy_eV_per_atom": 5.55, "band_gap_eV": 0.0, "states_at_fermi_level_per_eV_per_atom": 0.6, "unenhanced_sommerfeld_coefficient_mJ_per_K2_per_mol_of_atoms": 1.42, "density_g_per_cm3": 3.6, "volume_Å3_per_atom": 16.32, "magnetic_order": "ferromagnetic", "kind_of_order_is_decided_in_this_method": true, "net_moment_μB_per_formula_unit": 0.73, "dimensions_of_bonding": 3, "is_polar": false, "nearest_neighbours_Å": {"Sc–N": 2.19, "Sc–Si": 2.81}, "neighbours": {"Sc1": "2 N at 2.21 Å (180° apart), 4 Si at 3.04 Å and 8 Sc at 3.11 Å", "Sc2": "2 N at 2.19 Å (158° apart), 4 Si (2 at 2.81 and 2 at 3.38 Å) and 9 Sc (4 at 3.09, 4 at 3.11 and 1 at 3.47 Å)", "Si": "12 Sc (4 at 2.81, 4 at 3.04 and 4 at 3.38 Å)", "N": "6 Sc (4 at 2.19 and 2 at 2.21 Å) [NSc₆ octahedron]"}, "lowest_mixture_of_other_formulas": [{"formula": "Sc5Si3", "space_group": "P6_3/mcm", "share_of_atoms": 0.533, "formation_energy_eV_per_atom": -0.81, "structure_is_from": "the Materials Project"}, {"formula": "Sc6N5", "space_group": "C2/m", "share_of_atoms": 0.44, "formation_energy_eV_per_atom": -2.002, "structure_is_from": "Alexandria"}, {"formula": "Sc", "share_of_atoms": 0.027}], "energy_above_that_mixture_meV_per_atom": 66}, "notes_on_the_results": {"notes": ["DFT often gives a metal weak moments that the real one lacks, so this one's may not be real."]}, "run_times": {"relaxation_and_ground_state": ["r²SCAN single point, 8 runs: from 6 s (10 atoms, 200 k-points, light settings) to 31 s (20 atoms, 100 k-points, spin-polarised, light settings) on 4 vCPUs (AMD EPYC), summing to 2.3 min.", "r²SCAN single point, 3 runs (spin-polarised, light settings): from 7 s to 16 s (both of those: 10 atoms, 200 k-points) on 16 vCPUs (AMD EPYC), summing to 34 s.", "r²SCAN relaxation (10 atoms, 216 k-points, 7 steps): 21 s on 4 vCPUs (AMD EPYC).", "r²SCAN relaxation (10 atoms, 216 k-points, spin-polarised, 6 steps): 14 s on 16 vCPUs (AMD EPYC).", "r²SCAN single point with band energies (10 atoms, 512 k-points, bands at 153 k-points, spin-polarised): 17 s on 16 vCPUs (AMD EPYC).", "Together these used 28 vCPU-minutes."]}}